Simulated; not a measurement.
{"formula": "Y2ScAg3", "space_group": "P4/mmm", "property": "optical response and colour of a metal", "method": {"name": "r²SCAN", "program": "dft", "known_error": "In our tests on 21 metals, its reflectance near 633 nm missed the measured one by 4 percentage points in the median, but by 19 to 28 in copper, TiN and AuAl₂, and in an earlier test by 38 in VN."}, "notes": ["The spectrum is that of independent particles, without local fields or spin–orbit coupling. The free electrons' damping isn't calculated, but taken as 0.1 eV. The transitions between bands are smeared by 0.1 eV, and their lifetimes, which would smooth peaks and dips, are left out.", "A reflectance is a flat surface's at normal incidence, and the colour is that of its mirror reflection in daylight. They and ε are means over polarisations. The film is free-standing and has that mean ε, and the sunlight is AM1.5G. The sphere is far smaller than the wavelength, and a value for a range is a mean over photon energy.", "r²SCAN puts the filled d bands of Ag too high, so any transitions from them begin too low, in a true metal by some tenths of an eV.", "The lowest plasmon is taken as the first energy at which ε₁ rises through zero with an ε₂ under 2, or under 5 if that zero is sharp. The strongest peak of energy loss can lie far higher. Over 8 eV ε₁ often grazes zero, so the plasmon can be many eV wide, and another zero could have counted. Its energy hasn't been tested against measurement."], "values": {"unscreened_plasma_energy_of_free_electrons_eV": 4.8, "least_unscreened_plasma_energy_over_polarisations_eV": 4.39, "polarisation_of_plasmon_and_onset": "across c", "lowest_plasmon_eV": 11.34, "interband_onset_eV": null, "reflectance_percent": {"450 nm": 35, "550 nm": 38, "633 nm": 49, "650 nm": 52}, "permittivity_at_633_nm": {"ε1": -3.3, "ε2": 6.5}, "interband_ε2": {"0.5 eV": 69, "0.75 eV": 50, "1 eV": 17, "1.25 eV": 9.2, "1.5 eV": 7.4, "2 eV": 6.2, "3 eV": 6.7, "5 eV": 5.2}, "plasmonic_quality_−ε1/ε2_at_633_nm": 0.51, "colour_CIELAB": {"L*": 69, "a*": 7, "b*": 5, "C*": 9}, "sunlight_absorbed_by_an_opaque_piece_percent": 39, "daylight_through_a_10_nm_film_percent": 52, "width_of_hyperbolic_range_eV": 0.0, "absorption_of_a_small_sphere_in_water_um2_per_um3": {"400 to 700 nm": 32, "700 to 1350 nm": 8.1}, "mean_interband_ε2_from_800_to_2500_nm": 28}, "structure": {"cell": {"a": 3.554, "c": 10.67}, "sites": [["Y", "2g", 0, 0, 0.3268], ["Sc", "1a", 0, 0, 0], ["Ag", "1d", 0.5, 0.5, 0.5], ["Ag", "2h", 0.5, 0.5, 0.1478]], "relaxed_in": "r²SCAN", "starting_structure": "a calculated one from the Alexandria database"}, "ground_state": {"method": "r²SCAN", "program": "dft", "energy_above_hull_meV_per_atom": 10, "magnetic_order": "none"}, "notes_on_the_results": {"notes": ["The free electrons' plasma energy is 4.80 eV (5.0 across c and 4.4 along c). The plasmon is given for light polarised across c, where the crystal conducts best. That polarisation's ε₁ first rises through zero at 2.36 eV, but with an ε₂ of 7.0 that is too damped to count as a plasmon. The lowest zero that is sharp, or has little loss, is the plasmon at 11.34 eV.", "Up to 8 eV, the mean ε₂ of the transitions between bands has a local peak of 8.7 at 5.9 eV. For light polarised across c, the ε₂ of the transitions between bands is already over 1 at 0.3 eV, the lowest energy that is looked at, so no onset is given. A clear window, in which it stays under 1 just above the plasmon, is looked for only where the plasmon lies under 5 eV.", "At 633 nm, depending on the polarisation, it reflects 49% across c and 51% along c, a contrast of 2 points.", "Between 0.5 and 5 eV, a small sphere of it in water absorbs with its most prominent peak at 4.88 eV, where its cross-section for each volume is 57 μm² per μm³ and ε is 0.66 + 6.0i for the polarisation that absorbs most. The sphere's plasmon needs ε₁ near −3.5 and a small ε₂.", "From 2.37 eV to 2.60 eV, ε₁ is negative for one polarisation and positive for another, and that is the widest of several such stretches. But to count as hyperbolic it has to be larger in size than ε₂ in both, and no such range is 0.05 eV wide. Within that stretch it comes nearest at 2.51 eV, where ε is 0.21 + 7.4i across c and −0.20 + 7.1i along c."]}, "run_times": {"this_property": ["r²SCAN single point with independent-particle optics (6 atoms, 432 k-points, 102 bands, k·p interpolation between the k-points): 60 s on 4 vCPUs (AMD EPYC)."]}}